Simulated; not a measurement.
{"formula": "Ca3Ag7Ge4", "space_group": "C2/m", "property": "plasma frequency and Fermi velocity", "method": {"name": "r²SCAN", "program": "The DFT code and BoltzTraP2 26.3.1", "known_error": "In our tests on 28 metals, its plasma frequencies missed the measured ones by 13% in the median and were mostly too high, most of all in the magnets Fe and FeSn, at 1.7 and 2.6 times the measured."}, "notes": ["BoltzTraP2 interpolated the bands from 1566 irreducible k-points. The sums over the Fermi surface are at 300 K, without spin–orbit coupling. The plasma frequency is Drude's, unscreened. All electrons are taken to have one mean free path λ, which isn't calculated. Correlations that make electrons heavier are left out."], "caution": "The crystal's structure or ground state is in some doubt; see the notes after the results.", "values": {"plasma_frequency_eV": 3.52, "rms_fermi_velocity_1e5_m_per_s": 5.47, "resistivity_times_mean_free_path_1e-16_ohm_m2": 22.4, "lowest_plasma_frequency_eV": 2.71, "highest_plasma_frequency_eV": 4.7, "resistivity_times_mean_free_path_along_best_axis_1e-16_ohm_m2": 12.8, "resistivity_times_mean_free_path_along_worst_axis_1e-16_ohm_m2": 36.9}, "structure": {"cell": {"a": 16.335, "b": 4.425, "c": 9.615, "beta": 125.17}, "sites": [["Ca", "2a", 0, 0, 0], ["Ca", "4i", 0.3086, 0, 0.3093], ["Ag", "2c", 0, 0, 0.5], ["Ag", "4i", 0.1467, 0, 0.4087], ["Ag", "4i", 0.3161, 0, 0.9724], ["Ag", "4i", 0.4942, 0, 0.714], ["Ge", "4i", 0.1165, 0, 0.8327], ["Ge", "4i", 0.3303, 0, 0.7109]], "relaxed_in": "r²SCAN", "starting_structure": "a calculated one from the Alexandria database"}, "ground_state": {"method": "r²SCAN", "program": "dft", "energy_above_hull_meV_per_atom": 62, "magnetic_order": "none"}, "notes_on_the_results": {"notes": ["The plasma frequency is 4.70 eV along b, 2.78 at 4° from a and 2.71 at 4° from the normal to the ab plane, with a root mean square of 3.52. On their own k-mesh, these sums have 0.32 states per eV and atom at the Fermi level.", "The resistivity times λ is 12.8 × 10⁻¹⁶ Ω m² along b, 35.3 at 3° from a and 36.9 at 3° from the normal to the ab plane, with a harmonic mean of 22.4.", "The remaining notes are on the crystal's structure and ground state.", "Another structure of this formula, one built by analogy with a form of Ca₃Au₇Ge₄, in space group Imm2, lies 17 meV per atom below the crystal."]}, "run_times": {"this_property": ["r²SCAN single point with band energies, 8 runs (14 atoms, 160 k-points): from 34 s (bands at 85 k-points) to 70 s (bands at 320 k-points) on 16 vCPUs (Intel Xeon), summing to 6.9 min.", "BoltzTraP2, band interpolation and Boltzmann transport, 4 runs (14 atoms, 7 bands): from 2 s (85 irreducible k-points) to 13 s (1,566 irreducible k-points) on 4 vCPUs (AMD EPYC), summing to 21 s.", "Together these used 1.9 vCPU-hours."]}}